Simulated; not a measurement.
{"step": "IrF6* + Si* → IrF5* + SiF*", "face": "Ir(100)", "about": "Part of a network of reactions for the thermal atomic layer deposition of Ir on itself. The slab was cut from the crystal at rev-vdW-DF2's lattice (a = 3.859 Å), and is 7.7 Å thick, with its lowest 60% of atoms held. In rev-vdW-DF2 its surface energy is 22% above that of the lowest face that was tried, (111). In rev-vdW-DF2's tests of this slab with Cl, CO and an adatom, a finer k-mesh than the energies' moved an energy of adsorption by up to 0.009 eV (0.5%), a wider cell (where the site was the same) by 0.02 eV (0.9%), and more held layers by 0.06 eV (3.3%), where the percentages are of those energies' mean size. This face is as it was cut. A real clean Ir(100) takes on a denser, nearly hexagonal top layer, which many adsorbates undo, and which wasn't calculated.", "method": "Plane-wave PAW DFT in our DFT code. rev-vdW-DF2 made the structures and vibrations, from starts that learned potentials proposed, and r²SCAN+rVV10, optB88-vdW and RPBE are single points on those structures. optB88-vdW is close kin to rev-vdW-DF2, so their agreement shows little, and RPBE has no dispersion, so it binds large fragments too weakly. A star marks what is adsorbed. Each fragment is alone in its cell on a clean face, where a film that grows is crowded and rough. Energies are electronic, with no zero-point energy unless they say so. The slab is Ir80, with its lowest 48 atoms held, in a cell of 1.19 nm² by 25 Å, with a dipole correction. Its k-mesh is 2×2 shifted for structures and 3×3 shifted for energies, which are extrapolated from a Gaussian smearing of 0.2 eV. Each energy had a search for lower electronic states. rev-vdW-DF2's also tested for a magnet, and the other methods have spin only where it found one. Wavenumbers are with the slab held still, so by the reduced mass the stretch of a bond to one of its atoms is too low, by up to about half where that atom is much the lighter. Reactants and products are each at their lowest found, and apart, from runs that aren't among those timed here. For a metal complex that any cycle doses, a whole silane, H2, O2, O3 and N2O, that is only among the forms in which it lands from the gas. Atoms count as bonded within 1.22 times the sum of their covalent radii plus 0.1 Å, and hollows of different stacking aren't told apart.", "search": "The learned potential PET-MAD began 36 scans and 80 guesses with the bonds half made, and refined the lowest. Another learned potential climbed from 32 copies of the lowest tops. DFT tried 2 of the lowest paths, and a lower one may exist. Moves between sites and conformers are taken to be faster than the step. One calculator jumped between all these structures, which is the likely cause of any warning on its trajectory's energy.", "known_errors": ["Against 15 barriers of small molecules on Ru, Rh, Ir and NiAl, derived from measurements (three are those of functionals that match molecular beams, one of them RPBE), the mean absolute error was 0.41 eV (46% of the mean size) in rev-vdW-DF2, 0.50 (55%) in r²SCAN+rVV10, 0.35 (39%) in optB88-vdW and 0.16 (18%) in RPBE. On average rev-vdW-DF2 put the 7 from the gas 0.56 eV (77%) too low, the 5 splittings on the surface 0.29 eV (31%) too low and the 3 recombinations 0.28 eV (22%) too high. In rev-vdW-DF2, 29 differences between them of over 0.2 eV (0.87 on average) were 58% off, and 86% had the right sign. So rev-vdW-DF2 missed our pass mark (0.2 eV and 25%, with differences under 50% off and 85% right in sign). RPBE met it. Trends between faces are barely tested. No measured case had a halogen, a precursor or a large ligand, or was on Mo or a silicide.", "In all 26 whole reactions that were checked against tabulated enthalpies (of metal halides, carbonyls and RuO₄), all four methods put the way from the gaseous precursor to the film too far uphill, by a mean 1.6 to 1.9 eV a molecule (47% to 57% of the mean size). Their spread doesn't show this error, and how it's shared among the steps is unknown.", "A random 162 steps were searched again on PET-MAD alone, about three times as hard and from another seed. In rev-vdW-DF2 its top was over 0.1 eV lower (about 14% of a typical barrier) in 24, and that much higher in 11. Only 10 of the lower ones were converged saddles that lead to the products, and those were at most 0.5 eV lower.", "As a test of the program alone, VASP made r²SCAN+rVV10 single points on the same structures for 1099 steps of smaller fragments without spin. Its barriers differed from our DFT code's by a mean 0.004 eV (0.6% of their mean size), and by at most 0.03."], "outcome": "On the lowest proposed path DFT couldn't converge this step's saddle, so the barrier is only an estimate, which may be too high or too low. The top is no stationary point: DFT relaxed it with its reacting coordinates held where PET-MAD's path was highest, and with springs on any other bond within the adsorbate that was about to part. ", "reaction_energy_eV": {"rev-vdW-DF2": -3.12, "r²SCAN+rVV10": -3.36, "optB88-vdW": -3.03, "RPBE": -3.1, "range": "0.33 eV, 10% of their mean size (0.33 eV without RPBE)", "signs": "agree"}, "in_rev-vdW-DF2": {"apart": {"IrF6*": "Ir to 1 Ir; F to 1 Ir (×3)", "Si*": "Si to 4 Ir", "IrF5*": "Ir to 4 Ir; F to 1 Ir (×4)", "SiF*": "Si to 4 Ir"}, "at_the_top": {"bonds_to_the_slab_Å": {"Ir1–Ir(s)": [2.64], "F4–Ir(s)": [2.06], "F5–Ir(s)": [2.18], "F6–Ir(s)": [2.1], "Si8–Ir(s)": [2.38, 2.39, 2.46, 2.46]}, "own_bonds_Å": {"Ir1–F2": 1.9, "Ir1–F3": 1.88, "Ir1–F4": 2.1, "Ir1–F5": 2.18, "Ir1–F6": 2.16, "Ir1–F7": 1.89}, "bader_charge_e": -0.48, "bader_charges_e": {"Ir1": 1.83, "F2": -0.52, "F3": -0.48, "F4": -0.57, "F5": -0.59, "F6": -0.58, "F7": -0.48, "Si8": 0.91}, "work_function_eV": {"clean": 5.81, "with_it": 6.89}, "d_band_centre_of_the_bonded_atoms_when_clean_eV": -2.02, "largest_move_of_a_slab_atom_Å": 0.07, "structure_Å": "Ir1 0.00 0.00 2.64; F2 0.05 1.71 3.47; F3 1.30 -0.81 3.73; F4 -0.07 -2.00 2.02; F5 1.95 0.69 1.93; F6 -1.81 0.94 1.94; F7 -1.41 -0.71 3.68; Si8 -1.10 4.36 1.48; Ir(s) 0.24 0.33 0.03; Ir(s) 0.30 -2.42 0.04; Ir(s) 3.03 0.35 0.07; Ir(s) -2.49 0.34 0.04; Ir(s) -2.49 3.10 0.02; Ir(s) -2.46 5.83 0.05; Ir(s) 0.30 3.07 0.02; Ir(s) 0.30 5.80 0.05"}}, "run_times": ["a search for a fragment's poses with the learned potential PET-MAD (87 atoms): 907 s on 16 vCPUs (AMD EPYC).", "a search for a step's saddles with the learned potential PET-MAD (88 atoms): 6,137 s on 16 vCPUs (Intel Xeon).", "rev-vdW-DF2 search for a saddle and its ends in our DFT code, with the learned potential PET-MAD choosing the steps (88 atoms): 10,994 s on 16 vCPUs (Intel Xeon).", "rev-vdW-DF2 relaxation of a slab in our DFT code (80 atoms): 58 s on 16 vCPUs (Intel Xeon).", "rev-vdW-DF2 single point on a slab in our DFT code, with a search for lower electronic states, 3 runs (80 to 88 atoms): 29 to 863 s each on 16 vCPUs (AMD EPYC, Intel Xeon).", "r²SCAN+rVV10 single point on a slab in our DFT code, with a search for lower electronic states, 2 runs (80 to 88 atoms): 193 to 619 s each on 16 vCPUs (AMD EPYC, Intel Xeon).", "optB88-vdW single point on a slab in our DFT code, with a search for lower electronic states, 2 runs (80 to 88 atoms): 49 to 74 s each on 16 vCPUs (AMD EPYC).", "RPBE single point on a slab in our DFT code, with a search for lower electronic states, 2 runs (80 to 88 atoms): 56 to 71 s each on 16 vCPUs (AMD EPYC, Intel Xeon).", "searches for saddles and their ends with a learned potential, and not DFT (88 atoms): 33 s on one shared H100.", "rev-vdW-DF2 force constants of an adsorbate by finite differences in our DFT code, 2 runs (88 atoms): 993 to 1,124 s each on 16 vCPUs (Intel Xeon)."]}